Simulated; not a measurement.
{"formula": "K6HgSe4", "space_group": "P6_3mc", "property": "surface energy and band edges", "of": {"face": "(1 1 -2 0)", "termination": "K, with KSe at 0.63 Å beneath it as cut"}, "method": {"name": "r²SCAN+rVV10 on a slab, with HSE06 for the band edges that are marked so", "program": "dft", "known_error": "In our tests on ten faces, ionisation energies were on average 0.4 eV off in HSE06 and 0.8 in r²SCAN, and up to 1.1 and 1.7 too low (MgO), and seven faces' affinities 0.3 and 0.4 eV off on average, and up to 0.9 and 1.2; the surface energy is untested."}, "notes": ["The cut isn't flat, but goes round some atoms.", "The cut breaks 14.3 K–Se (3.18 to 3.85 Å) bonds per nm², for the two new faces together.", "The slab is bare and stoichiometric. A learned potential (PET-OMat) chose its cut and starting positions, from which r²SCAN+rVV10 relaxed it, with its middle held. A reconstruction may have been missed.", "The values leave out spin–orbit coupling.", "The remaining notes are on the crystal's structure and ground state.", "The gap in r²SCAN+rVV10 is typically 20 to 30% too narrow, by our tests."], "values": {"surface_energy_J_per_m2": 0.34, "ionisation_energy_eV": 3.11, "electron_affinity_eV": 1.41, "ionisation_energy_hse06_eV": 3.39, "electron_affinity_hse06_eV": 1.14, "gap_at_face_eV": 1.7, "tensile_surface_stress_averaged_over_directions_N_per_m": 0.0, "outer_atoms_move_out_from_slab_middle_A": {"K": -0.07}}, "structure": {"cell": {"a": 10.352, "c": 7.795}, "sites": [["K", "6c", 0.1495, 0.8505, 0], ["K", "6c", 0.4754, 0.5246, 0.3227], ["Hg", "2b", "1/3", "2/3", 0.6974], ["Se", "2b", "1/3", "2/3", 0.0481], ["Se", "6c", 0.1893, 0.8107, 0.5937]], "relaxed_in": "r²SCAN+rVV10", "starting_structure": "a calculated one from the Materials Project", "slab": {"atoms": 66, "thickness_A": 15.5, "surface_cell": {"a": 7.8, "b": 17.93, "gamma": 90.0}}}, "ground_state": {"method": "r²SCAN+rVV10", "program": "dft", "energy_above_hull_meV_per_atom": 0, "magnetic_order": "none"}, "run_times": {"this_property": ["The learned potential PET-OMat, first guess at the structure, which DFT may not use (22 atoms): 7 s on 4 vCPUs (Intel Xeon).", "The learned potential PET-OMat, screening and relaxations of candidate slabs, 4 runs (at most 128 atoms): from 72 s (1 face) to 5.4 min (12 faces) on 16 vCPUs, summing to 9.9 min.", "r²SCAN+rVV10 relaxation in a fixed cell, 6 runs (cell with vacuum): from 19 s (44 atoms, 3 k-points, 4 steps) to 6.9 min (88 atoms, 2 k-points, 7 steps) on 16 vCPUs, summing to 18 min.", "r²SCAN+rVV10 single point, 19 runs: from 17 s (44 atoms, 6 k-points, cell with vacuum) to 13 min (44 atoms, 180 k-points) on 16 vCPUs, summing to 54 min.", "r²SCAN+rVV10 single point, 3 runs (22 atoms): from 33 s (18 k-points) to 52 s (30 k-points) on 4 vCPUs (Intel Xeon), summing to 2.2 min.", "r²SCAN+rVV10 single point with band energies, 3 runs (6 k-points, cell with vacuum): from 2.1 min (66 atoms, bands at 14 k-points) to 13 min (132 atoms, bands at 10 k-points) on 16 vCPUs (Intel Xeon), summing to 19 min.", "r²SCAN+rVV10 single point with band energies, 2 runs (22 atoms, bands at 1 k-point): 25 s (12 k-points) and 38 s (3×3×3 k-mesh) on 4 vCPUs (Intel Xeon).", "HSE06 single point (22 atoms, 3×3×3 k-mesh): 51 s on 32 vCPUs (Intel Xeon).", "HSE06 single point, 3 runs (cell with vacuum): from 1.9 min (44 atoms, 2 k-points) to 13 min (88 atoms, 2 k-points) on 16 vCPUs (Intel Xeon), summing to 19 min.", "Together these used 33 vCPU-hours.", "These runs were for 5 cuts of its faces together."]}}